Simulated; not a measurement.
{"formula": "Ir11Zn6B6", "space_group": "Pmmm", "property": "Mössbauer parameters", "of": {"nucleus": "193Ir"}, "method": {"name": "r²SCAN", "program": "dft", "known_error": "These runs use's own PAW data, which differ from the ground state's."}, "notes": ["Spin–orbit coupling is left out, which can move the gradients at and beside Ir. In our tests it moved some heavy elements' by next to nothing, and Bi's in Bi₂Se₃ by over half."], "caution": "Some of these results are doubtful; see the notes after them.", "structure": {"cell": {"a": 2.868, "b": 8.595, "c": 11.345}, "sites": [["Ir", "1a", 0, 0, 0], ["Ir", "2r", 0, 0.5, 0.3186], ["Ir", "4u", 0, 0.1746, 0.3578], ["Ir", "4u", 0, 0.2891, 0.1238], ["Zn", "1d", 0.5, 0, 0.5], ["Zn", "1f", 0.5, 0.5, 0], ["Zn", "2p", 0.5, 0.3545, 0.5], ["Zn", "2s", 0.5, 0, 0.2098], ["B", "2o", 0.5, 0.1933, 0], ["B", "4v", 0.5, 0.3156, 0.2703]], "relaxed_in": "r²SCAN", "starting_structure": "a calculated one from the Materials Project"}, "values": {"sites": {"Ir1": {"isomer_shift_mm_per_s": -0.74, "quadrupole_splitting_mm_per_s": 1.15, "Vzz_1e21_V_per_m2": 6.89, "asymmetry": 0.7, "Vzz_axis": "along c"}, "Ir2": {"isomer_shift_mm_per_s": -0.78, "quadrupole_splitting_mm_per_s": 0.74, "Vzz_1e21_V_per_m2": 4.83, "asymmetry": 0.04, "Vzz_axis": "along c"}, "Ir3": {"isomer_shift_mm_per_s": -0.82, "quadrupole_splitting_mm_per_s": -1.97, "Vzz_1e21_V_per_m2": -11.9, "asymmetry": 0.67, "Vzz_axis": "along a"}, "Ir4": {"isomer_shift_mm_per_s": -0.77, "quadrupole_splitting_mm_per_s": 2.09, "Vzz_1e21_V_per_m2": 13.4, "asymmetry": 0.23, "Vzz_axis": "at 64° to its shortest bond (to B)"}}, "mean_isomer_shift_mm_per_s": -0.79}, "ground_state": {"method": "r²SCAN", "program": "dft", "energy_above_hull_meV_per_atom": 13, "magnetic_order": "none"}, "notes_on_the_results": {"notes": ["The parameters are for atoms at rest. Velocities are for the γ ray of 73 keV. The splitting has the sign of eQVzz, for the ground level's tabulated quadrupole moment Q of +751 mb (Stone, IAEA, INDC(NDS)-0833, 2021). A site's number counts its element's sites in the structure's order.", "At Ir3, a coarser mesh of k-points changes the quadrupole splitting by 0.14 mm/s.", "By Löwdin's projections in the DFT code, Ir1's d orbitals hold 8.03 electrons, and dxy + dx²−y² − (dxz + dyz)/2 − dz² is −0.52, with z along the axis of Vzz; Ir3's d orbitals hold 8.23 electrons, and dxy + dx²−y² − (dxz + dyz)/2 − dz² is +0.09, with z along the axis of Vzz; Ir4's d orbitals hold 7.98 electrons, and dxy + dx²−y² − (dxz + dyz)/2 − dz² is −0.32, with z along the axis of Vzz. These counts move charge from anions to cations, so they compare only between sites with like neighbours, and to about 0.03 electron. A positive imbalance makes Vzz more positive, but uneven p orbitals, which aren't counted, often outweigh it.", "The isomer shift is against Ir metal, from the density at the nucleus by a straight line that is fitted to the measured shifts of 7 sites. So few sites make the known error itself unsure, and five of them are complex ions, which we calculated in salts of our own choice."]}, "run_times": {"this_property": ["r²SCAN single point with electric field gradients (23 atoms, 640 k-points): 2.1 min on 4 vCPUs (Intel Xeon).", "r²SCAN single point with electric field gradients on a coarser k-mesh as a check (23 atoms, 288 k-points): 1.7 min on 4 vCPUs (Intel Xeon).", "r²SCAN single point (23 atoms, 288 k-points): 21 s on 16 vCPUs (AMD EPYC).", "Together these used 21 vCPU-minutes."]}}